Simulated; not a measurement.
{"formula": "VNiRhGa", "space_group": "I-4m2", "property": "Bader charges", "method": {"name": "r²SCAN, with Bader's analysis of the density", "program": "our DFT code", "known_error": "In our tests on over 100 crystals, our DFT code's and VASP's mean charges of an element differed by 0.01 e in the median, and by about 0.3 e at most, in perchlorates, where our DFT code's match a calculation with all the electrons."}, "notes": ["A Bader charge is not an oxidation state: in a salt it's usually smaller, and in an alloy it also counts how the atoms share the space.", "Our own script averages the atoms' charges, and gives any maximum of the density on a bond between two like atoms of a non-metal or metalloid to those atoms.", "Electrons between the atoms, as in an electride, count as an atom's unless the density has a maximum there.", "The remaining notes are on the crystal's structure and ground state.", "r²SCAN can give a metal moments that are too large, or that the real one lacks, and can choose the wrong order."], "structure": {"cell": {"a": 3.81, "c": 7.029}, "sites": [["V", "2a", 0, 0, 0], ["Ni", "2c", 0, 0.5, 0.25], ["Rh", "2d", 0, 0.5, 0.75], ["Ga", "2b", 0, 0, 0.5]], "relaxed_in": "r²SCAN", "starting_structure": "a calculated one from the Alexandria database"}, "values": {"mean_charges_e": {"V": 1.13, "Ni": -0.34, "Rh": -0.98, "Ga": 0.19}, "mean_basin_volumes_Å3": {"V": 9.6, "Ni": 12.3, "Rh": 17.0, "Ga": 12.2}}, "ground_state": {"method": "r²SCAN", "program": "our DFT code", "energy_above_hull_meV_per_atom": 4, "magnetic_order": "ferromagnetic"}, "run_times": {"this_property": ["Our DFT code, r²SCAN single point with Bader charges (4 atoms, 4,800 k-points, spin-polarised): 2.2 min on 4 vCPUs (AMD EPYC)."]}}